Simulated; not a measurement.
{"material": "amorphous Ge₄₂Sb₂₇Te₃₁", "nominal_atomic_percent": {"Ge": 42.0, "Sb": 27.0, "Te": 31.0}, "how_its_cells_were_made": "A learned potential (a NEP) cooled 6 melts of about 100 atoms (starting temperature 1200 K) at 0.7 K/ps, under 0.3 GPa, and another, PET-MAD, annealed them. VASP, in r²SCAN+rVV10 without spin, then relaxed each glass's atoms and volume at 0 K. The melts were cooled under a load, which was chosen to bring six trial glasses near their measured densities. So fast a quench leaves more disorder than a real glass has, and the composition may really crystallise or unmix.", "cell": "Number 6 of 6. One cell's values scatter about the glass's.", "atoms_in_the_cell": {"Ge": 43, "Sb": 28, "Te": 32}, "structure": {"method": "A learned potential's quench, last relaxed in r²SCAN+rVV10 by our DFT code.", "cubic_cell_side_angstrom": 14.6, "positions_angstrom": {"Ge": [[3.48, 13.56, 12.24], [9.43, 3.25, 2.03], [1.99, 12.66, 1.32], [2.46, 2.44, 10.26], [7.97, 2.75, 5.46], [11.19, 6.54, 2.37], [7.93, 13.69, 4.88], [0.59, 5.64, 12.37], [0.06, 7.59, 3.01], [11.95, 6.65, 10.57], [10.19, 0.91, 10.98], [12.82, 12.79, 1.91], [13.47, 4.0, 4.9], [5.06, 4.97, 3.52], [0.48, 1.78, 8.94], [8.96, 9.94, 2.69], [0.59, 11.12, 10.71], [7.42, 4.62, 6.97], [6.79, 9.15, 1.74], [13.62, 8.37, 10.11], [10.04, 13.28, 9.81], [8.41, 12.36, 12.99], [12.16, 10.36, 10.2], [2.73, 10.87, 9.47], [5.19, 4.94, 0.83], [13.38, 0.07, 9.43], [5.32, 10.09, 14.39], [11.0, 8.93, 1.78], [14.05, 3.97, 8.75], [4.72, 0.99, 4.42], [3.82, 13.93, 0.09], [3.91, 1.87, 0.48], [10.17, 9.72, 8.94], [6.21, 2.77, 3.75], [1.45, 9.93, 12.85], [12.09, 8.06, 5.99], [1.03, 7.89, 11.46], [9.29, 12.37, 3.13], [2.32, 3.84, 12.3], [10.56, 11.93, 7.64], [12.87, 6.34, 4.23], [1.2, 3.81, 5.59], [11.92, 5.62, 0.14]], "Sb": [[11.93, 3.74, 7.1], [3.7, 4.28, 8.75], [4.8, 13.99, 8.22], [5.04, 7.14, 12.43], [7.02, 3.21, 9.25], [14.54, 6.17, 0.33], [4.61, 0.92, 10.76], [10.72, 7.15, 8.15], [13.61, 11.72, 8.41], [7.65, 9.7, 10.01], [1.21, 1.25, 6.44], [2.41, 4.38, 3.27], [10.44, 6.86, 12.82], [13.32, 10.08, 2.46], [13.99, 8.97, 14.33], [3.21, 6.97, 10.19], [3.97, 1.75, 6.87], [3.3, 10.0, 4.25], [13.44, 14.31, 4.1], [11.16, 3.05, 14.54], [1.32, 5.53, 7.62], [8.84, 3.78, 12.89], [13.11, 4.36, 11.21], [11.22, 9.39, 13.77], [7.94, 7.15, 7.42], [8.79, 5.65, 3.07], [14.23, 8.91, 7.54], [9.54, 9.46, 5.31]], "Te": [[8.31, 0.99, 12.85], [3.92, 8.86, 8.25], [7.94, 9.65, 12.88], [5.05, 4.26, 12.46], [6.14, 12.63, 0.36], [7.23, 1.92, 1.5], [7.7, 1.05, 7.45], [12.63, 1.06, 11.87], [1.31, 12.92, 3.89], [7.97, 11.65, 6.67], [11.4, 11.64, 4.69], [2.0, 7.51, 4.76], [5.38, 13.1, 4.22], [10.24, 2.23, 4.33], [13.48, 2.3, 2.81], [2.44, 12.61, 7.54], [1.41, 2.3, 14.17], [2.79, 10.13, 1.42], [7.53, 12.78, 10.4], [1.05, 13.61, 11.33], [4.51, 11.33, 11.37], [5.11, 5.59, 6.12], [3.36, 6.83, 0.16], [7.49, 6.64, 0.75], [14.44, 13.2, 14.52], [2.66, 1.53, 2.87], [10.44, 13.56, 1.08], [11.23, 12.15, 11.94], [5.91, 9.0, 4.21], [7.39, 6.65, 10.18], [9.82, 3.46, 10.13], [11.68, 0.91, 7.49]]}}, "density": {"method": "The volume that VASP's r²SCAN+rVV10 gave after the learned potential's quench.", "known_error": "It was about 4% under the measured density in 32 chalcogenide glasses and films.", "g_per_cm3": 5.66}, "thermal_conductivity": {"method": "Calculated by the harmonic theory of Allen and Feldman, in r²SCAN+rVV10 without spin, by our plane-wave PAW DFT code. That relaxed the cell's atoms again at its volume, to 0.003 eV/Å, and found its force constants by perturbation theory, at 300 eV and Γ. They were interpolated to 4×4×4 wavevectors. The long-ranged forces of the Born charges are left out in this cell, where the filled and empty levels at that k-point, which may be a defect's, lie within 0.5 eV, and the levels there are smeared by 0.05 eV. A mode's diffusivity sums its couplings to the others by the heat flux, and we gave that sum's delta function a Gaussian's standard deviation of 0.33 meV, which is four spacings of the lower half of the modes. The modes have Bose–Einstein statistics, and the structure is frozen at every temperature. Anharmonicity, the long free paths of sound waves, any electrons' heat and a film's interfaces are left out.", "known_error": "It usually reads low, and it failed its check on changes. For about 35 chalcogenide glasses and films at room temperature, it gave a median of about 0.75 of the measured value, and 0.6 to 1.15 for eight in ten. Most bulk selenides read about 0.7, as did Ge₂Sb₂Te₅, the best-measured film, while one laboratory's films and two Te-rich glasses mostly read high. It followed the changes among bulk Ge–Ga–Se glasses, but among like tellurides it did worse than assuming none. Other temperatures are unchecked, and many such glasses soften or crystallise below 600 K.", "at_300_k_w_per_m_k": 0.16, "along_x_y_and_z_at_300_k_w_per_m_k": [0.158, 0.16, 0.162], "by_temperature_w_per_m_k": {"100 K": 0.149, "150 K": 0.155, "200 K": 0.158, "250 K": 0.159, "300 K": 0.16, "400 K": 0.161, "500 K": 0.161, "600 K": 0.161}}, "run_times": ["r²SCAN+rVV10 relaxation, perturbation theory and Allen–Feldman sums in our DFT code (103 atoms): 1,123 s on 16 vCPUs (AMD EPYC)."]}